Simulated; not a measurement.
{"formula": "BiOI", "space_group": "P4/nmm", "property": "relaxed structure and ground state", "method": {"name": "HSEsol", "program": "dft", "in_general": "The crystal is relaxed with density functional theory in a plane-wave PAW code, using HSEsol, a hybrid of PBEsol with a quarter of exact exchange at short range, with spin. DFT starts from a learned potential's guess (PET-MAD or PET-OMat) where that lies near the starting structure, and from the starting structure too where the guess goes far. A few collinear magnetic orders are tried wherever a moment survives, and the relaxation keeps the starting symmetry unless such an order lowers it. All this is at 0 K, for perfectly ordered crystals, without zero-point energy, spin–orbit coupling, a Hubbard U or long-range dispersion forces. Here r²SCAN relaxes each crystal first and searches its magnetic orders. HSEsol then relaxes it again on a coarser k-mesh, and its energy is corrected to the usual mesh by the change that r²SCAN shows between the two. In HSE06, where we tested it, that leaves an error of about 2 meV per atom in an insulator, and up to 20 in a metal. Where both functionals give a crystal no moments and a gap of over 0.15 eV, and r²SCAN shows that the coarser mesh displaces its structure, that is corrected in the same way.", "caveats": ["Spin–orbit coupling, which is left out, may narrow this gap. In our tests on 266 insulators with bismuth, pooled over methods from PBE and r²SCAN to hybrids and G₀W₀, it took 0.45 eV off the gap in the median, and up to 1.7.", "HSEsol keeps HSE06's screening length, which HSE06's authors chose partly by its agreement with 13 solids' measured band gaps, and this crystal may have been among them."]}, "values": {"volume_Å3_per_atom": 24.4, "density_g_per_cm3": 7.98, "formation_energy_eV_per_atom": -0.983, "band_gap_eV": 2.32, "least_direct_gap_eV": 2.66, "magnetic_order": "none"}, "structure": {"origin_choice": 2, "cell": {"a": 3.951, "c": 9.382}, "sites": [["Bi", "2c", 0.25, 0.25, 0.1288], ["O", "2a", 0.75, 0.25, 0], ["I", "2c", 0.25, 0.25, 0.6764]], "relaxed_in": "HSEsol", "starting_structure": "a measured one from the Crystallography Open Database", "before_relaxation": {"space_group": "P4/nmm", "origin_choice": 2, "cell": {"a": 3.994, "c": 9.155}, "sites": [["Bi", "2c", 0.25, 0.25, 0.1336], ["O", "2a", 0.75, 0.25, 0], ["I", "2c", 0.25, 0.25, 0.6659]]}}, "measured": ["Measured at 295 K: a = 3.994 Å and c = 9.155 Å (Kandanapitiye et al., Inorganic Chemistry, 2014; COD 4341500). The relaxed volume is 0.3% larger. In the measured cell, the relaxed fractional coordinates put every atom within 0.10 Å of its measured place."], "notes_on_the_results": {"notes": ["Relaxed BiOI: space group P4/nmm, 6 atoms in the primitive cell, 24.40 Å³ per atom, 7.98 g/cm³", "Neighbours: Bi has 4 O at 2.32 Å and 4 I at 3.34 Å [BiO₄I₄ square antiprism]. O has 4 Bi at 2.32 Å. I has 4 Bi at 3.34 Å. The shortest Bi–Bi distance is 3.69 Å.", "The strongest bonds, judged by their lengths, form layers, and the shortest contact between those is I–I at 4.33 Å.", "Formation energy: −0.983 eV per atom, from rhombohedral Bi (space group R-3m), O₂ molecules and solid I₂ (space group Cmce).", "Magnetism: no moments.", "r²SCAN had relaxed the crystal to 25.70 Å³ per atom.", "Band gap (HSEsol): 2.32 eV, indirect, from a point near k = (0.37, 0, 0.5) to Z. The least direct gap is 2.66 eV, at Z. Spin–orbit coupling, which is left out, may narrow this gap. In our tests on 266 insulators with bismuth, pooled over methods from PBE and r²SCAN to hybrids and G₀W₀, it took 0.45 eV off the gap in the median, and up to 1.7. On this structure r²SCAN's gap is 2.02 eV, and its least direct gap is 2.33 eV. Here k is in the reciprocal axes of the conventional cell."]}, "run_times": {"this_calculation": ["r²SCAN single point, 3 runs (6 atoms): from 4 s (36 k-points) to 7 s (64 k-points, spin-polarised) on 4 vCPUs (AMD EPYC), summing to 17 s.", "r²SCAN relaxation, 2 runs (6 atoms): 7 s (64 k-points, 5 steps) and 11 s (256 k-points, 3 steps) on 4 vCPUs (AMD EPYC).", "HSEsol relaxation (6 atoms, 36 k-points, 7 steps): 77 s on 16 vCPUs (Intel Xeon).", "r²SCAN single point with band energies, 2 runs (6 atoms, 64 k-points): 4 s (bands at 15 k-points) and 9 s (bands at 63 k-points) on 4 vCPUs (AMD EPYC).", "HSEsol single point with band energies (6 atoms, 64 k-points, bands at 2 k-points): 15 s on 16 vCPUs (AMD EPYC).", "Together these used 28 vCPU-minutes."]}}